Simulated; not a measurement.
{"formula": "IrSbAs", "space_group": "P2_1/c", "property": "self-trapping of a carrier as a small polaron", "of": {"carrier": "electron"}, "method": {"name": "r²SCAN supercell at one k-point, searched from several distortions in PBEsol, with the carrier's self-interaction avoided by taking its energy from an orbital of the distorted, neutral cell and its forces from a run with a twentieth of it", "program": "VASP 6.6.1, with our DFT code for the permittivities", "known_error": "In 34 cases in oxides and halides, of which only three were free holes, it agreed with measurement on whether a carrier traps itself."}, "notes": ["A starting distortion around a single atom was calculated for Ir and Sb, and for no other element.", "The values leave out spin–orbit coupling."], "caution": "The crystal's structure or ground state is in some doubt; see the notes after the results.", "structure": {"cell": {"a": 6.383, "b": 6.344, "c": 6.442, "beta": 113.64}, "sites": [["Ir", "4e", 0.2153, 0.008, 0.204], ["Sb", "4e", 0.3459, 0.6276, 0.1301], ["As", "4e", 0.1524, 0.136, 0.8226]], "relaxed_in": "r²SCAN", "starting_structure": "a calculated one from the Alexandria database"}, "values": {"trapping_energy_eV": 0.0}, "ground_state": {"method": "r²SCAN", "program": "our DFT code", "energy_above_hull_meV_per_atom": 0, "magnetic_order": "none"}, "notes_on_the_results": {"notes": ["The supercell has 48 atoms, and its images lie 9.5 Å apart. In that cell, at one mean-value k-point, away from Γ, VASP relaxed five starting distortions with PBEsol, in which none bound the electron, and then the likeliest of them with r²SCAN. In r²SCAN, at that k-point, the undistorted cell's lowest empty orbital is 74% on Ir, 18% on As and 8% on Sb, counting only what lies within spheres about the atoms, which would miss much of it if it is s-like.", "No self-trapped electron was found. From the likeliest starting structure it spread too far to count as localised in both functionals, even when the forces that it exerts on the atoms were artificially increased. So the trapping energy is given as 0. A large polaron, wider than the cell, isn't ruled out.", "The remaining notes are on the crystal's structure and ground state.", "Without spin–orbit coupling, a narrow gap in r²SCAN of a compound of Sb, Te, Hg or Tl can be too wide as well as too narrow."]}, "run_times": {"this_property": ["Our DFT code, r²SCAN single point (12 atoms, 40 k-points): 13 s on 4 vCPUs (AMD EPYC).", "Our DFT code, r²SCAN DFPT Γ-point phonons, permittivity and Born charges with their ground state (12 atoms, 96 k-points, 490-point k-mesh for the density and further k-points of its own for the field's response): 3.8 min on 16 vCPUs (AMD EPYC)."]}}